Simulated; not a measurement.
{"formula": "CuFeCr2O7", "space_group": "P1", "property": "orbital make-up of the electronic states", "method": {"name": "r²SCAN+U (U = 3 eV on Cu, 2.5 eV on Fe and 1 eV on Cr), with Löwdin's projections of the states", "program": "our DFT code", "known_error": "In our tests on eleven compounds of Cr to Ni, VASP's U, which acts on other orbitals than our DFT code's, gave the d states 1 to 9 points more of the valence edge, in one made the lowest empty state another band's, and moved the d states' centre up by up to 0.4 eV and the anion's p down by up to 0.6 in the five where those were compared, while another choice of orbitals often changes a share by 10 to 60% of itself."}, "notes": ["Our DFT code projects the states on free atoms' orbitals, made orthogonal by Löwdin's method, and our own script averages over energy, so counts and shares are approximate.", "A shell's centre is the mean energy of the middle 80% of its filled states, over all its element's atoms, and its marks are the means around their 10% and 90% points. Its count includes its share of the bonds, so a formally empty shell has one too.", "What a shell has below the lowest energy that is counted, as in the 2s bands of N, O and F, is left out, so its count can be short.", "Energies are from the valence-band top, and states are counted down to −12 eV. A shell may have gaps between its marks, so its centre is a mean and needn't be a level. Weight in a distant band can pull a mark far out, and the centre too.", "The U lowers the filled states of the shell that it acts on and raises the empty ones, so these figures depend on its size.", "The shares of the highest filled and the lowest empty state are means over any states that are degenerate with them. Those within 0.3 eV can differ, since a flatter band nearby can outweigh that state.", "The rest of the states lies in shells that aren't named, such as most elements' outer s, or in no orbital, as between the atoms. Most metals' empty p shells aren't projected on, so their neighbours' counts and shares take in part of that weight.", "The remaining notes are on the crystal's structure and ground state.", "In our tests on ten oxides and oxychlorides of divalent Cu, the gap in r²SCAN with a U missed measured ones by 0.4 eV on average, and was from 1.0 too narrow to 0.4 too wide.", "r²SCAN+U can choose the wrong magnetic order, or give one to a crystal that really has none.", "Where Cu is beyond divalent, the gap and the moments can be false: r²SCAN with a U gave both to LaCuO₃, whose films are paramagnetic metals (Wang et al., arXiv:2504.07369, 2025)."], "caution": "The crystal's structure or ground state is in some doubt; see the notes after the results.", "values": {"filled_shells": {"Cu 3d": {"electrons_per_atom": 9.2, "centre_eV": -3.94, "lower_mark_eV": -6.2, "upper_mark_eV": -2.0}, "Fe 3d": {"electrons_per_atom": 5.6, "centre_eV": -6.52, "lower_mark_eV": -7.8, "upper_mark_eV": -2.5}, "Cr 3d": {"electrons_per_atom": 3.9, "centre_eV": -4.2, "lower_mark_eV": -6.5, "upper_mark_eV": -0.7}, "O 2p": {"electrons_per_atom": 4.9, "centre_eV": -4.05, "lower_mark_eV": -6.5, "upper_mark_eV": -1.7}}, "shares_within_0.3_eV_of_the_valence_band_top_percent": {"Cr 3d": 44, "O 2p": 43, "Fe 3d": 5, "Cu 3d": 4, "the rest": 5}, "shares_within_0.3_eV_of_the_conduction_band_bottom_percent": {"Cr 3d": 45, "O 2p": 35, "Fe 3d": 11, "Cu 3d": 3, "the rest": 6}, "shares_of_the_highest_filled_state_percent": {"O 2p": 49, "Cr 3d": 41, "Fe 3d": 5, "Cu 3d": 1, "the rest": 4}, "shares_of_the_lowest_empty_state_percent": {"Cr 3d": 47, "O 2p": 33, "Fe 3d": 12, "Cu 3d": 1, "the rest": 7}, "other_spins_edge_below_the_valence_band_top_eV": 1.09, "other_spins_edge_above_the_conduction_band_bottom_eV": 1.24, "top_and_bottom_have_opposite_spins": false}, "structure": {"cell": {"a": 4.988, "b": 5.245, "c": 5.285, "alpha": 105.17, "beta": 98.37, "gamma": 99.33}, "sites": [["Cu", "1a", 0, 0, 0], ["Fe", "1a", 0.0999, 0.5934, 0.3598], ["Cr", "1a", 0.4987, 0.4516, 0.8897], ["Cr", "1a", 0.7003, -0.0166, 0.4333], ["O", "1a", 0.2482, 0.3414, 0.0482], ["O", "1a", 0.3588, 0.585, 0.6672], ["O", "1a", 0.3493, 0.8724, 0.2856], ["O", "1a", 0.6387, 0.191, 0.7609], ["O", "1a", 0.787, 0.6969, 0.1069], ["O", "1a", 0.8799, 0.2259, 0.3157], ["O", "1a", 0.9189, 0.829, 0.6146]], "relaxed_in": "r²SCAN+U (U = 3 eV on Cu, 2.5 eV on Fe and 1 eV on Cr)", "starting_structure": "a calculated one from the Open Quantum Materials Database"}, "ground_state": {"method": "r²SCAN+U", "program": "our DFT code", "energy_above_hull_meV_per_atom": 91, "magnetic_order": "ferrimagnetic"}, "notes_on_the_results": {"notes": ["The remaining notes are on the crystal's structure and ground state.", "The crystal's relaxation moved far from the starting structure.", "The electrons with a U may settle in several states, and this is the lowest that a search found in this cell."]}, "run_times": {"this_property": ["Our DFT code, r²SCAN+U single point with density of states (11 atoms, 6×6×6 k-mesh, 1,452-point k-mesh for the density of states, spin-polarised): 2.9 min on 16 vCPUs (AMD EPYC)."]}}